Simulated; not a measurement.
{"formula": "RbLa2Br6", "space_group": "C2/m", "property": "altermagnetism and spin splitting", "method": {"name": "r²SCAN+rVV10", "program": "dft", "known_error": "Its classing of a given order agreed with a second analysis for all 137 antiferromagnets in our tests, so it is as sure as the calculated order and structure."}, "notes": ["In the calculated order, spins are opposed in half of the La–La pairs at 3.57 Å and in all at 5.05 Å. The real crystal's pattern can be another.", "The remaining notes are on the crystal's structure and ground state.", "r²SCAN+rVV10 can choose the wrong magnetic order, or give one to a crystal that really has none."], "caution": "The crystal's structure or ground state is in some doubt; see the notes after the results.", "values": {"is_altermagnet": false, "largest_spin_moment_within_a_sphere_μB": 0.14}, "structure": {"cell": {"a": 7.139, "b": 10.198, "c": 8.294, "beta": 100.42}, "sites": [["Rb", "2a", 0, 0, 0], ["La", "4h", 0, 0.2526, 0.5], ["Br", "4i", 0.2276, 0, 0.4009], ["Br", "8j", 0.1905, 0.317, 0.2128]], "relaxed_in": "r²SCAN+rVV10", "starting_structure": "a calculated one from the Alexandria database"}, "ground_state": {"method": "r²SCAN+rVV10", "program": "dft", "energy_above_hull_meV_per_atom": 43, "magnetic_order": "antiferromagnetic"}, "notes_on_the_results": {"notes": ["It isn't an altermagnet, since a translation takes one spin's atoms to the other's, which makes the two spins' bands the same at every k-point. None of the orders that were searched is one.", "The remaining notes are on the crystal's structure and ground state.", "In its magnetic order, a distortion strains the crystal by up to 0.3% and shifts atoms by up to 0.03 Å, which is averaged out in the structure that is given.", "In r²SCAN+rVV10, a gap as narrow as this crystal's is often half the real one, or less."]}}